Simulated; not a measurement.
{"formula": "Sc6GaSe3S2", "space_group": "C2/m", "property": "optical response and colour of a metal", "method": {"name": "r²SCAN", "program": "dft", "known_error": "In our tests on 21 metals, its reflectance near 633 nm missed the measured one by 4 percentage points in the median, but by 19 to 28 in copper, TiN and AuAl₂, and in an earlier test by 38 in VN."}, "notes": ["The spectrum is that of independent particles, without local fields or spin–orbit coupling. The free electrons' damping isn't calculated, but taken as 0.1 eV. The transitions between bands are smeared by 0.1 eV, and their lifetimes, which would smooth peaks and dips, are left out.", "A reflectance is a flat surface's at normal incidence, and the colour is that of its mirror reflection in daylight. They and ε are means over polarisations. The film is free-standing and has that mean ε, and the sunlight is AM1.5G. The sphere is far smaller than the wavelength, and a value for a range is a mean over photon energy.", "The lowest plasmon is taken as the first energy at which ε₁ rises through zero with an ε₂ under 2, or under 5 if that zero is sharp. The strongest peak of energy loss can lie far higher. Over 8 eV ε₁ often grazes zero, so the plasmon can be many eV wide, and another zero could have counted. Its energy hasn't been tested against measurement."], "values": {"unscreened_plasma_energy_of_free_electrons_eV": 3.61, "least_unscreened_plasma_energy_over_polarisations_eV": 2.68, "polarisation_of_plasmon_and_onset": "in the direction in which the crystal conducts best", "lowest_plasmon_eV": 18.19, "interband_onset_eV": null, "reflectance_percent": {"450 nm": 29, "550 nm": 39, "633 nm": 44, "650 nm": 45}, "permittivity_at_633_nm": {"ε1": -1.3, "ε2": 9.0}, "interband_ε2": {"0.5 eV": 29, "0.75 eV": 16, "1 eV": 20, "1.25 eV": 15, "1.5 eV": 13, "2 eV": 8.6, "3 eV": 4.7, "5 eV": 7.1}, "plasmonic_quality_−ε1/ε2_at_633_nm": 0.15, "colour_CIELAB": {"L*": 69, "a*": 0, "b*": 13, "C*": 13}, "sunlight_absorbed_by_an_opaque_piece_percent": 51, "daylight_through_a_10_nm_film_percent": 48, "width_of_hyperbolic_range_eV": 0.0, "absorption_of_a_small_sphere_in_water_um2_per_um3": {"400 to 700 nm": 28, "700 to 1350 nm": 10}, "mean_interband_ε2_from_800_to_2500_nm": 17}, "structure": {"cell": {"a": 16.701, "b": 3.774, "c": 7.704, "beta": 104.06}, "sites": [["Sc", "4i", 0.1628, 0, 0.0953], ["Sc", "4i", 0.1727, 0, 0.5707], ["Sc", "4i", 0.497, 0, 0.7553], ["Ga", "2a", 0, 0, 0], ["Se", "2c", 0, 0, 0.5], ["Se", "4i", 0.3318, 0, 0.1694], ["S", "4i", 0.3327, 0, 0.6651]], "relaxed_in": "r²SCAN", "starting_structure": "a calculated one from the Alexandria database"}, "ground_state": {"method": "r²SCAN", "program": "dft", "energy_above_hull_meV_per_atom": 51, "magnetic_order": "none"}, "notes_on_the_results": {"notes": ["The free electrons' plasma energy is 3.61 eV (4.0 along b, 4.0 at 36° from a and 2.7 at 22° from c). The plasmon is given for light polarised in the direction in which the crystal conducts best. That polarisation's ε₁ first rises through zero at 2.45 eV, but with an ε₂ of 5.2 that is too damped to count as a plasmon. The lowest zero that is sharp, or has little loss, is the plasmon at 18.19 eV.", "Up to 8 eV, the mean ε₂ of the transitions between bands has a local peak of 7.5 at 5.6 eV. For light polarised in the direction in which the crystal conducts best, the ε₂ of the transitions between bands is already over 1 at 0.3 eV, the lowest energy that is looked at, so no onset is given. A clear window, in which it stays under 1 just above the plasmon, is looked for only where the plasmon lies under 5 eV.", "At 633 nm, depending on the polarisation, the reflectance runs from 41 to 45%, a contrast of 4 points.", "Between 0.5 and 5 eV, a small sphere of it in water absorbs with its most prominent peak at 2.74 eV, where its cross-section for each volume is 32 μm² per μm³ and ε is 0.52 + 5.4i for the polarisation that absorbs most. The sphere's plasmon needs ε₁ near −3.5 and a small ε₂.", "From 7.03 eV to 8 eV, the highest that is looked at, ε₁ is negative for one polarisation and positive for another, and that is the widest of several such stretches. But to count as hyperbolic it has to be larger in size than ε₂ in both, and no such range is 0.05 eV wide. Within that stretch it comes nearest at 7.72 eV, where ε is −0.81 + 6.2i at 35° from a and 0.49 + 5.6i at 49° from c."]}, "run_times": {"this_property": ["r²SCAN single point with independent-particle optics (12 atoms, 288 k-points, 144-point k-mesh for the optics, 168 bands, k·p interpolation between the k-points): 72 s on 16 vCPUs (AMD EPYC)."]}}